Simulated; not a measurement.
{"formula": "CuHg2AlSe4", "space_group": "I-4", "property": "surface energy and band edges", "of": {"face": "(1 0 1)", "terminations": ["half a plane of Hg, with Se at 0.65 Å, Hg at 1.31 Å, Se at 2.18 Å and Al at 2.62 Å beneath it as cut", "half a plane of Hg, with Se at 0.86 Å and Cu at 1.31 Å beneath it as cut"]}, "method": {"name": "r²SCAN+rVV10 on a slab", "program": "dft"}, "notes": ["The cut leaves half of one plane on each side, and a face that ends in a whole plane can have very different values.", "The cut breaks 7.9 Hg–Se (2.66 to 2.68 Å) and 2.6 Cu–Se (2.39 Å) bonds per nm², for the two new faces together.", "The slab's two sides differ, so its energy and stress are their means, and any pair of numbers is in the order of the terminations.", "The slab is bare and stoichiometric. A learned potential (PET-OMat) chose its cut and starting positions, from which r²SCAN+rVV10 relaxed it, with its middle held.", "The values leave out spin–orbit coupling.", "The remaining notes are on the crystal's structure and ground state.", "r²SCAN+rVV10 puts Cu's and Ag's filled d levels too high, so such a compound's gap is typically 0.6 to 1.1 eV too narrow, and can close."], "caution": "Some of these results are doubtful; see the notes after them.", "values": {"mean_surface_energy_J_per_m2": null, "ionisation_energy_eV": null, "electron_affinity_eV": null}, "structure": {"cell": {"a": 5.887, "c": 11.466}, "sites": [["Cu", "2a", 0, 0, 0], ["Hg", "2b", 0, 0, 0.5], ["Hg", "2c", 0, 0.5, 0.25], ["Al", "2d", 0, 0.5, 0.75], ["Se", "8g", 0.21, 0.2506, 0.8758]], "relaxed_in": "r²SCAN+rVV10", "starting_structure": "a calculated one from the Alexandria database", "slab": {"atoms": 64, "thickness_A": 20.9, "surface_cell": {"a": 5.89, "b": 12.89, "gamma": 90.0}}}, "ground_state": {"method": "r²SCAN+rVV10", "program": "dft", "energy_above_hull_meV_per_atom": 7, "magnetic_order": "none"}, "notes_on_the_results": {"notes": ["More than 3.5 Å below the face, neighbouring atoms move 0.7 Å against each other as the slab relaxes, so it may no longer be a piece of this crystal. So its figures are unreliable, and none is given as a value."], "on_the_method": {"known_error": "None applies, since it gives no value."}}, "run_times": {"this_property": ["The learned potential PET-OMat, first guess at the structure, which DFT may not use (8 atoms): 10 s on 4 vCPUs (Intel Xeon).", "The learned potential PET-OMat, screening and relaxations of candidate slabs, 3 runs (at most 128 atoms): from 85 s (1 face) to 4.8 min (14 faces) on 16 vCPUs (AMD EPYC), summing to 7.9 min.", "r²SCAN+rVV10 single point, 27 runs: from 11 s (8 atoms, 170 k-points) to 13 min (128 atoms, 20 k-points, cell with vacuum) on 16 vCPUs (AMD EPYC), summing to 65 min.", "r²SCAN+rVV10 single point (8 atoms, 144 k-points): 20 s on 4 vCPUs (AMD EPYC).", "r²SCAN+rVV10 relaxation in a fixed cell, 9 runs (cell with vacuum): from 72 s (40 atoms, 8 k-points, 6 steps) to 6.3 min (64 atoms, 24 k-points, 7 steps) on 16 vCPUs (AMD EPYC), summing to 26 min.", "r²SCAN+rVV10 single point with band energies (64 atoms, 10 k-points, bands at 22 k-points, cell with vacuum): 3.7 min on 16 vCPUs (AMD EPYC).", "r²SCAN+rVV10 single point with band energies, 2 runs (8 atoms, bands at 1 k-point): 10 s (75 k-points) and 14 s (5×5×5 k-mesh) on 4 vCPUs (AMD EPYC).", "HSE06 single point with band energies, 2 runs (8 atoms, 75 k-points): 18 s (bands at 1 k-point) and 31 s (bands at 3 k-points) on 16 vCPUs (AMD EPYC).", "HSE06 single point, 2 runs: 31 s (8 atoms, 75 k-points) and 15 min (40 atoms, 3 k-points, cell with vacuum) on 16 vCPUs (AMD EPYC).", "HSE06 single point (48 atoms, 6 k-points, cell with vacuum): 37 min on 32 vCPUs (AMD EPYC).", "Together these used 52 vCPU-hours.", "These runs were for 6 cuts of its faces together."]}}